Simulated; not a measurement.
{"formula": "CuNi(SO4)2", "space_group": "P2_1/c", "property": "a calculation that gave no result", "of": {"calculation": "magnetocrystalline anisotropy", "settings": {"functional": "r2SCAN", "self-consistent": false}}, "method": {"name": "magnetocrystalline anisotropy, for the crystal as relaxed in r²SCAN+U (U = 3 eV on Cu and 2.4 eV on Ni)", "program": "dft"}, "notes": ["The remaining notes are on the crystal's structure and ground state.", "In our tests on ten oxides and oxychlorides of divalent Cu, the gap in r²SCAN with a U missed measured ones by 0.4 eV on average, and was from 1.0 too narrow to 0.4 too wide.", "r²SCAN+U can choose the wrong magnetic order, or give one to a crystal that really has none.", "Where Cu is beyond divalent, the gap and the moments can be false: r²SCAN with a U gave both to LaCuO₃, whose films are paramagnetic metals (Wang et al., arXiv:2504.07369, 2025)."], "structure": {"cell": {"a": 4.821, "b": 8.432, "c": 7.878, "beta": 122.42}, "sites": [["Cu", "2a", 0, 0, 0], ["Ni", "2d", 0.5, 0, 0.5], ["S", "4e", 0.1924, 0.1819, 0.7276], ["O", "4e", 0.1218, 0.6371, 0.951], ["O", "4e", 0.1906, 0.1385, 0.2446], ["O", "4e", 0.244, 0.1194, 0.9167], ["O", "4e", 0.4705, 0.1328, 0.7118]], "relaxed_in": "r²SCAN+U (U = 3 eV on Cu and 2.4 eV on Ni)", "starting_structure": "a guess, made by putting other elements into another crystal's structure, and relaxing or resizing it with learned potentials"}, "ground_state": {"method": "r²SCAN+U", "program": "dft", "energy_above_hull_meV_per_atom": 0, "magnetic_order": "antiferromagnetic"}, "notes_on_the_results": {"notes": ["The anisotropy is not settled, since the spins' response to spin–orbit coupling comes out unstable. An unstable response may be the method's fault, or the calculated collinear order may be no minimum."]}, "run_times": {"this_calculation": ["r²SCAN single point with force-theorem magnetic anisotropy, stopped by an error, 3 runs (24 atoms, 45 k-points, spin-polarised): 43 to 88 s each on 16 vCPUs (AMD EPYC), summing to 3.1 min."]}}